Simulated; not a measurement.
{"step": "C2H2* → 2 CH*", "face": "Ir(100)", "about": "Part of a network of reactions for the thermal atomic layer deposition of Ir on itself. The slab was cut from the crystal at rev-vdW-DF2's lattice (a = 3.859 Å), and is 7.7 Å thick, with its lowest 60% of atoms held. In rev-vdW-DF2 its surface energy is 22% above that of the lowest face that was tried, (111). In rev-vdW-DF2's tests of this slab with Cl, CO and an adatom, a finer k-mesh than the energies' moved an energy of adsorption by up to 0.009 eV (0.5%), a wider cell (where the site was the same) by 0.02 eV (0.9%), and more held layers by 0.06 eV (3.3%), where the percentages are of those energies' mean size. This face is as it was cut. A real clean Ir(100) takes on a denser, nearly hexagonal top layer, which many adsorbates undo, and which wasn't calculated.", "method": "Plane-wave PAW DFT in our DFT code. rev-vdW-DF2 made the structures and vibrations, from starts that learned potentials proposed, and r²SCAN+rVV10, optB88-vdW and RPBE are single points on those structures. optB88-vdW is close kin to rev-vdW-DF2, so their agreement shows little, and RPBE has no dispersion, so it binds large fragments too weakly. A star marks what is adsorbed. Each fragment is alone in its cell on a clean face, where a film that grows is crowded and rough. Energies are electronic, with no zero-point energy unless they say so. The slab is Ir80, with its lowest 48 atoms held, in a cell of 1.19 nm² by 22.5 Å, with a dipole correction. Its k-mesh is 2×2 shifted for structures and 3×3 shifted for energies, which are extrapolated from a Gaussian smearing of 0.2 eV. Each energy had a search for lower electronic states. rev-vdW-DF2's also tested for a magnet, and the other methods have spin only where it found one. Wavenumbers are with the slab held still, so by the reduced mass the stretch of a bond to one of its atoms is too low, by up to about half where that atom is much the lighter. Reactants and products are each at their lowest found, and apart, from runs that aren't among those timed here. Free molecules and solids were relaxed in rev-vdW-DF2 too, in cells and meshes of their own, and each method has one cutoff for them and the slab. Atoms count as bonded within 1.22 times the sum of their covalent radii plus 0.1 Å, and hollows of different stacking aren't told apart.", "search": "The learned potential PET-MAD began 18 scans and 40 guesses with the bonds half made, and refined the lowest, which it also tried at 24 other places. Another learned potential climbed from 32 copies of the lowest tops. DFT tried 3 of the lowest paths, and a lower one may exist. Moves between sites and conformers are taken to be faster than the step. One calculator jumped between all these structures, which is the likely cause of any warning on its trajectory's energy.", "known_errors": ["Against 15 barriers of small molecules on Ru, Rh, Ir and NiAl, derived from measurements (three are those of functionals that match molecular beams, one of them RPBE), the mean absolute error was 0.41 eV (46% of the mean size) in rev-vdW-DF2, 0.50 (55%) in r²SCAN+rVV10, 0.35 (39%) in optB88-vdW and 0.16 (18%) in RPBE. On average rev-vdW-DF2 put the 7 from the gas 0.56 eV (77%) too low, the 5 splittings on the surface 0.29 eV (31%) too low and the 3 recombinations 0.28 eV (22%) too high. In rev-vdW-DF2, 29 differences between them of over 0.2 eV (0.87 on average) were 58% off, and 86% had the right sign. So rev-vdW-DF2 missed our pass mark (0.2 eV and 25%, with differences under 50% off and 85% right in sign). RPBE met it. Trends between faces are barely tested. No measured case had a halogen, a precursor or a large ligand, or was on Mo or a silicide.", "A random 162 steps were searched again on PET-MAD alone, about three times as hard and from another seed. In rev-vdW-DF2 its top was over 0.1 eV lower (about 14% of a typical barrier) in 24, and that much higher in 11. Only 10 of the lower ones were converged saddles that lead to the products, and those were at most 0.5 eV lower.", "As a test of the program alone, VASP made r²SCAN+rVV10 single points on the same structures for 1099 steps of smaller fragments without spin. Its barriers differed from our DFT code's by a mean 0.004 eV (0.6% of their mean size), and by at most 0.03."], "outcome": "The top is a saddle that was converged on DFT's forces, with a negative curvature along its mode. DFT relaxations from its two sides gave the structures before and after it. Those could stop at 0.05 eV/Å, so either may be a shelf and no true minimum.", "top_above_the_reactants_eV": {"rev-vdW-DF2": 1.28, "r²SCAN+rVV10": 1.28, "optB88-vdW": 1.27, "RPBE": 1.28, "range": "0.01 eV, 1% of their mean size (0.01 eV without RPBE)"}, "top_above_the_free_molecule_eV": {"rev-vdW-DF2": -2.43, "r²SCAN+rVV10": -2.76, "optB88-vdW": -2.28, "RPBE": -1.67, "range": "1.09 eV, 48% of their mean size (0.48 eV without RPBE)", "signs": "agree"}, "reaction_energy_eV": {"rev-vdW-DF2": -0.46, "r²SCAN+rVV10": -0.61, "optB88-vdW": -0.34, "RPBE": -0.44, "range": "0.27 eV, 58% of their mean size (0.27 eV without RPBE)", "signs": "agree"}, "rates": {"about": "By transition-state theory, at kT/h over the highest in free energy of the top and the two sides, with no tunnelling, diffusion or count of equivalent paths. Where two fragments meet, a constant is per site, and is to be multiplied by both coverages. The adsorbate's atoms vibrate harmonically on a rigid slab, with imaginary modes and those under 50 cm⁻¹ raised to that, which understates the entropy of what is loosely bound.", "°C": [200, 300, 400], "forward": {"rev-vdW-DF2_zero_point_change_to_the_top_eV": -0.08, "rev-vdW-DF2_prefactor_over_the_top_at_300_°C_per_s": "1.5e+13", "log10_rate_constant_per_s": {"rev-vdW-DF2": [0.3, 2.6, 4.2], "r²SCAN+rVV10": [0.4, 2.7, 4.3], "optB88-vdW": [0.4, 2.7, 4.3], "RPBE": [0.3, 2.6, 4.2], "range": [0.1, 0.1, 0.1], "range_without_RPBE": [0.1, 0.1, 0.1]}}, "backward": {"rev-vdW-DF2_zero_point_change_to_the_top_eV": -0.01, "rev-vdW-DF2_prefactor_over_the_top_at_300_°C_per_s": "1.1e+13", "log10_rate_constant_per_s": {"rev-vdW-DF2": [-5.6, -2.3, 0.0], "r²SCAN+rVV10": [-7.1, -3.5, -1.0], "optB88-vdW": [-4.1, -1.1, 1.0], "RPBE": [-5.3, -2.1, 0.2], "range": [3.0, 2.4, 2.0], "range_without_RPBE": [3.0, 2.4, 2.0]}}, "from_the_gas": {"about": "Of an ideal gas that is trapped at every collision, and then either leaves or takes this step, on 15 sites a nm².", "collisions_per_site_and_s_at_10_Pa": [16000.0, 14000.0, 13000.0], "log10_chance_per_collision": {"rev-vdW-DF2": [0.0, 0.0, 0.0], "r²SCAN+rVV10": [0.0, 0.0, 0.0], "optB88-vdW": [0.0, 0.0, 0.0], "RPBE": [0.0, 0.0, 0.0], "range": [0.0, 0.0, 0.0], "range_without_RPBE": [0.0, 0.0, 0.0]}}}, "in_rev-vdW-DF2": {"apart": {"C2H2*": "C to 2 Ir (×2)", "CH*": "C to 4 Ir"}, "along_the_path": {"before": {"eV_against_the_top_on_the_structures_mesh": -1.28, "parting_C1–C3_Å": 1.44, "bonded": "C to 2 Ir (×2)"}, "top": {"eV_against_the_top_on_the_structures_mesh": 0.0, "parting_C1–C3_Å": 2.02, "bonded": "C to 2 Ir (×2)"}, "after": {"eV_against_the_top_on_the_structures_mesh": -1.73, "parting_C1–C3_Å": 5.46, "bonded": "C to 4 Ir (×2)"}}, "at_the_top": {"bonds_to_the_slab_Å": {"C1–Ir(s)": [1.99, 1.99], "C3–Ir(s)": [1.95, 1.95]}, "own_bonds_Å": {"C1–H2": 1.1, "C3–H4": 1.1}, "bader_charge_e": -0.48, "bader_charges_e": {"C1": -0.33, "H2": 0.11, "C3": -0.35, "H4": 0.1}, "work_function_eV": {"clean": 5.81, "with_it": 5.39}, "d_band_centre_of_the_bonded_atoms_when_clean_eV": -2.02, "largest_move_of_a_slab_atom_Å": 0.14, "wavenumbers_cm-1": "512i 119 424 513 557 646 736 783 795 839 3006 3014", "structure_Å": "C1 0.00 0.00 1.38; H2 0.00 -0.04 2.48; C3 0.00 2.02 1.46; H4 0.00 2.26 2.53; Ir(s) 1.36 -0.66 0.09; Ir(s) -1.36 -0.66 0.09; Ir(s) 1.42 2.11 0.12; Ir(s) -1.42 2.11 0.12"}}, "notes": ["No barrier was sought between the gas and its adsorbed state."], "run_times": ["a search for a fragment's poses with the learned potential PET-MAD (84 atoms): 252 s on 16 vCPUs (Intel Xeon).", "a search for a step's saddles with the learned potential PET-MAD (84 atoms): 668 s on 16 vCPUs (Intel Xeon).", "rev-vdW-DF2 search for a saddle and its ends in our DFT code, with the learned potential PET-MAD choosing the steps, 2 runs (84 atoms): 934 to 1,081 s each on 16 vCPUs (AMD EPYC, Intel Xeon).", "rev-vdW-DF2 relaxation of a slab in our DFT code (80 atoms): 58 s on 16 vCPUs (Intel Xeon).", "rev-vdW-DF2 single point on a slab in our DFT code, with a search for lower electronic states, 3 runs (80 to 84 atoms): 42 to 414 s each on 16 vCPUs (AMD EPYC).", "r²SCAN+rVV10 single point on a slab in our DFT code, with a search for lower electronic states, 2 runs (80 to 84 atoms): 184 to 365 s each on 16 vCPUs (AMD EPYC).", "optB88-vdW single point on a slab in our DFT code, with a search for lower electronic states, 2 runs (80 to 84 atoms): 99 to 213 s each on 16 vCPUs (Intel Xeon).", "RPBE single point on a slab in our DFT code, with a search for lower electronic states, 2 runs (80 to 84 atoms): 42 to 84 s each on 16 vCPUs (AMD EPYC, Intel Xeon).", "searches for saddles and their ends with a learned potential, and not DFT (84 atoms): 26 s on one shared H100.", "rev-vdW-DF2 force constants of an adsorbate by finite differences in our DFT code (84 atoms): 507 s on 16 vCPUs (AMD EPYC)."]}